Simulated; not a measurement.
{"formula": "Zr11Sb18", "space_group": "I-42d", "property": "electric field gradients and quadrupole couplings", "method": {"name": "r²SCAN", "program": "dft", "known_error": "In our tests on 74 crystals, 83 quadrupole couplings of various elements lay typically 10% from the measured ones, and within 25% four times in five, though small ones can be far off."}, "notes": ["The gradients are for atoms at rest. Vzz is the tensor's principal value of largest size. A coupling is the size of eQVzz/h, for the isotope's tabulated quadrupole moment Q (Stone, IAEA, INDC(NDS)-0833, 2021). A site's number counts its element's sites in the structure's order.", "Spin–orbit coupling is left out, which can move the gradients at and beside Sb. In our tests it moved some heavy elements' by next to nothing, and Bi's in Bi₂Se₃ by over half."], "caution": "Some of these results are doubtful; see the notes after them.", "structure": {"cell": {"a": 6.823, "c": 60.42}, "sites": [["Zr", "4a", 0, 0, 0], ["Zr", "8c", 0, 0, 0.0889], ["Zr", "8c", 0, 0, 0.1834], ["Zr", "8c", 0, 0, 0.2739], ["Zr", "8c", 0, 0, 0.363], ["Zr", "8c", 0, 0, 0.452], ["Sb", "8d", 0.1596, 0.25, 0.125], ["Sb", "16e", 0.1544, 0.2039, 0.4039], ["Sb", "16e", 0.1565, 0.7249, 0.4849], ["Sb", "16e", 0.1576, 0.6806, 0.2077], ["Sb", "16e", 0.1608, 0.1674, 0.6808]], "relaxed_in": "r²SCAN", "starting_structure": "a measured one from the Crystallography Open Database"}, "values": {"sites": {"Zr1": {"Vzz_1e21_V_per_m2": 0.17, "asymmetry": 0.0, "isotope": "91Zr", "quadrupole_coupling_size_MHz": 0.707, "highest_NQR_line_MHz": 0.212}, "Zr2": {"Vzz_1e21_V_per_m2": -4.81, "asymmetry": 0.14, "isotope": "91Zr", "quadrupole_coupling_size_MHz": 20.5, "highest_NQR_line_MHz": 6.12}, "Zr3": {"Vzz_1e21_V_per_m2": -7.09, "asymmetry": 0.06, "isotope": "91Zr", "quadrupole_coupling_size_MHz": 30.2, "highest_NQR_line_MHz": 9.04}, "Zr4": {"Vzz_1e21_V_per_m2": -2.92, "asymmetry": 0.16, "isotope": "91Zr", "quadrupole_coupling_size_MHz": 12.4, "highest_NQR_line_MHz": 3.71}, "Zr5": {"Vzz_1e21_V_per_m2": -1.13, "asymmetry": 0.12, "isotope": "91Zr", "quadrupole_coupling_size_MHz": 4.8, "highest_NQR_line_MHz": 1.43}, "Zr6": {"Vzz_1e21_V_per_m2": -6.22, "asymmetry": 0.14, "isotope": "91Zr", "quadrupole_coupling_size_MHz": 26.5, "highest_NQR_line_MHz": 7.92}, "Sb1": {"Vzz_1e21_V_per_m2": 44.4, "asymmetry": 0.05, "Vzz_axis": "at 77° to its shortest bond (to Zr)", "isotope": "121Sb", "quadrupole_coupling_size_MHz": 583, "highest_NQR_line_MHz": 175}, "Sb2": {"Vzz_1e21_V_per_m2": 30.6, "asymmetry": 0.55, "Vzz_axis": "at 85° to its shortest bond (to Zr)", "isotope": "121Sb", "quadrupole_coupling_size_MHz": 402, "highest_NQR_line_MHz": 115}, "Sb3": {"Vzz_1e21_V_per_m2": 38.7, "asymmetry": 0.19, "Vzz_axis": "at 88° to its shortest bond (to Zr)", "isotope": "121Sb", "quadrupole_coupling_size_MHz": 508, "highest_NQR_line_MHz": 151}, "Sb4": {"Vzz_1e21_V_per_m2": -26.2, "asymmetry": 0.95, "Vzz_axis": "at 17° to its shortest bond (to Zr)", "isotope": "121Sb", "quadrupole_coupling_size_MHz": 344, "highest_NQR_line_MHz": 91.6}, "Sb5": {"Vzz_1e21_V_per_m2": -26.7, "asymmetry": 0.6, "Vzz_axis": "at 21° to its shortest bond (to Zr)", "isotope": "121Sb", "quadrupole_coupling_size_MHz": 350, "highest_NQR_line_MHz": 98.9}}}, "ground_state": {"method": "r²SCAN", "program": "dft", "energy_above_hull_meV_per_atom": 23, "magnetic_order": "none"}, "notes_on_the_results": {"notes": ["By Löwdin's projections, Sb1's p orbital along the axis of Vzz holds 0.92 electrons, and the two across it 1.28 each on average; Sb2's p orbital along the axis of Vzz holds 1.00 electrons, and the two across it 1.25 each on average; Sb3's p orbital along the axis of Vzz holds 0.96 electrons, and the two across it 1.27 each on average. These counts move charge from anions to cations, so they compare only between sites with like neighbours, and to about 0.03 electron. In our tests such counts followed large changes of a gradient, but not always those of about 10%.", "At Zr1, Zr2, Zr3, Zr4, Zr5 and Zr6, a coarser mesh of k-points may change the gradient by up to a quarter, or by 0.04 × 10²¹ V/m² where it is small.", "Where the asymmetry is near 1, Vzz's sign and axis say little."]}, "run_times": {"this_property": ["r²SCAN single point with electric field gradients, 2 runs (58 atoms): 79 s (49 k-points) and 2.7 min (81 k-points) on 16 vCPUs (AMD EPYC).", "r²SCAN single point (58 atoms, 81 k-points): 3.9 min on 16 vCPUs (AMD EPYC).", "Together these used 2.1 vCPU-hours."]}}